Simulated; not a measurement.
{"formula": "Tm2Pd2Pb", "space_group": "P4/mbm", "property": "orbital make-up of the electronic states", "method": {"name": "r²SCAN, with Löwdin's projections of the states", "program": "our DFT code", "known_error": "In our tests on 61 crystals, our DFT code and VASP agreed within 0.05 eV on a centre and 1 point on a share nine times in ten, but another choice of orbitals often changes a share by 10 to 60% of itself, and typically moves a centre by 0.1 eV, or by 0.3 for an early metal's d and 0.7 for a metal's p."}, "notes": ["Our DFT code projects the states on free atoms' orbitals, made orthogonal by Löwdin's method, and our own script averages over energy, so counts and shares are approximate.", "A shell's centre is the mean energy of the middle 80% of its filled states, over all its element's atoms, and its marks are the means around their 10% and 90% points. Its count includes its share of the bonds, so a formally empty shell has one too.", "Energies are from the Fermi level, and states are counted down to −12 eV, or −17 for Tm 5d, Pb 6s and Pb 6p. A shell may have gaps between its marks, so its centre is a mean and needn't be a level. Weight in a distant band can pull a mark far out, and the centre too.", "Densities of states are of both spins, and are converged to about 5%, except beside narrow peaks and in dips. Those at the Fermi level are averaged over about 0.1 eV, so beside a steep edge they take in its tail.", "The rest of the states lies in shells that aren't named, such as most elements' outer s, or in no orbital, as between the atoms. Most metals' empty p shells aren't projected on, so their neighbours' counts and shares take in part of that weight.", "The d shell of Tm is wide enough to take in part of the neighbours' states, so its weight in the filled states and at the Fermi level can be too high.", "These states are calculated without spin–orbit coupling, which would split Pb 6p.", "The remaining notes are on the crystal's structure and ground state.", "Tm is calculated as trivalent, with its 4f electrons held in the core, so their moment and levels are left out. Its PAW file is pslibrary's, regenerated with an added f projector that was set by agreement with VASP.", "The ground state's values with spin–orbit coupling are our DFT code's without it, plus the changes that VASP finds in r²SCAN, since our DFT code can't add it with our PAW files that hold 4f electrons in the core."], "caution": "The crystal's structure or ground state is in some doubt; see the notes after the results.", "values": {"filled_shells": {"Tm 5d": {"electrons_per_atom": 2.0, "centre_eV": -2.65, "lower_mark_eV": -5.6, "upper_mark_eV": -0.4}, "Pd 4d": {"electrons_per_atom": 9.3, "centre_eV": -3.51, "lower_mark_eV": -4.5, "upper_mark_eV": -2.3}, "Pb 6s": {"electrons_per_atom": 1.5, "centre_eV": -8.98, "lower_mark_eV": -10.1, "upper_mark_eV": -4.1}, "Pb 6p": {"electrons_per_atom": 2.9, "centre_eV": -2.68, "lower_mark_eV": -5.0, "upper_mark_eV": -0.6}}, "states_at_the_fermi_level_per_eV_per_atom": 0.53, "mean_states_per_eV_per_atom_in_ranges_from_the_fermi_level": {"−1.5 to 0 eV": 0.45, "−0.3 to 0 eV": 0.46, "0 to 0.3 eV": 0.51, "0 to 1.5 eV": 0.43}, "shares_at_the_fermi_level_percent": {"Tm 5d": 53, "Pb 6p": 16, "Pd 4d": 10, "Pb 6s": 1, "the rest": 19}, "states_at_the_fermi_level_per_eV_per_atom_of_its_element": {"Tm 5d": 0.69, "Pd 4d": 0.14, "Pb 6s": 0.033, "Pb 6p": 0.43}}, "structure": {"cell": {"a": 7.768, "c": 3.555}, "sites": [["Tm", "4g", 0.1706, 0.6706, 0], ["Pd", "4h", 0.374, 0.874, 0.5], ["Pb", "2b", 0, 0, 0.5]], "relaxed_in": "r²SCAN", "starting_structure": "a measured one from the Crystallography Open Database"}, "ground_state": {"method": "r²SCAN", "program": "our DFT code", "energy_above_hull_meV_per_atom": 0, "magnetic_order_without_4f_moments": "none"}, "notes_on_the_results": {"notes": ["Within 1.5 eV of the Fermi level the density of states, per eV and atom and averaged over about 0.1 eV, is highest (0.56) at +0.40 eV. Within 1.5 eV of the Fermi level it is lowest (0.31) at −0.40 eV.", "The remaining notes are on the crystal's structure and ground state.", "Learned potentials relaxed some other structures of this formula and put them higher, and DFT didn't calculate them, so one may still be lower."]}, "run_times": {"this_property": ["Our DFT code, r²SCAN single point with density of states (10 atoms, 250 k-points, 1,539-point k-mesh for the density of states): 18 s on 16 vCPUs (AMD EPYC)."]}}